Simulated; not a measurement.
{"formula": "SrPtSi3", "space_group": "I4mm", "property": "electron–phonon coupling and superconductivity", "method": {"name": "Harmonic phonons and their coupling to the electrons by linear response in r²SCAN, without spin–orbit coupling, and then the isotropic Eliashberg equations, with an assumed μ* of 0.13, the conventional value (arXiv:cond-mat/9604124), which we take at the phonons' root mean square energy", "program": "dft", "known_error": "In our tests on 39 superconductors it gave 0.3 to 5.5 times the measured transition temperature, and typically 1.3 times, on 20 its λ was typically 1.5 times the value inferred from experiment, and a few metals that hardly superconduct, or don't, got transitions of up to 12 K."}, "notes": ["The mesh of phonons stands for a supercell 12 Å wide. The electrons' smearing of 0.4 eV, with which the phonons were calculated, can hide a weak charge-density wave. For the sums over the Fermi surface, the phonons and their coupling were interpolated onto a much denser mesh.", "Spin–orbit coupling is left out, which may matter with Pt.", "Our own script gets the gap at 0 K, which is Δ and not 2Δ, from the isotropic transition by Mitrović's fit, the coherence length from that gap, and the penetration depth from λ and the plasma energy, as means over directions for a crystal without defects."], "caution": "Some of these results are doubtful; see the notes after them.", "values": {"electron_phonon_coupling_lambda": 0.51, "lambda_by_the_element_that_moves": {"Sr": 0.07, "Pt": 0.1, "Si": 0.33}, "three_lowest_branches_share_of_lambda_percent": 21, "most_strongly_coupled_share_of_the_zone_that_gives_half_of_lambda_percent": 42, "superconducting_temperature_K": 1.7, "superconducting_temperature_at_other_mu_star_K": {"0.10": 2.9, "0.16": 0.85}, "superconducting_temperature_anisotropic_K": 1.8, "superconducting_temperature_by_mcmillans_formula_K": 2.0, "superconducting_temperature_by_allen_and_dynes_formula_K": 2.0, "superconducting_gap_meV": 0.25, "gap_spread_percent": 46, "london_penetration_depth_nm": 50, "coherence_length_nm": 410, "sommerfeld_coefficient_with_phonon_enhancement_mJ_per_K2_per_mol_of_formula_units": 5.3, "states_of_both_spins_at_fermi_level_per_eV_per_atom": 0.3, "plasma_energy_eV": 4.8, "root_mean_square_fermi_speed_1e6_m_per_s": 0.74, "coupling_weighted_logarithmic_mean_phonon_energy_meV": 22, "coupling_weighted_root_mean_square_phonon_energy_meV": 27, "lambda_times_mean_square_phonon_energy_meV2": 370, "phonon_energy_below_which_half_of_lambda_lies_meV": 24, "highest_phonon_energy_meV": 48}, "structure": {"cell": {"a": 4.32, "c": 9.909}, "sites": [["Sr", "2a", 0, 0, 0], ["Pt", "2a", 0, 0, 0.3554], ["Si", "2a", 0, 0, 0.6028], ["Si", "4b", 0, 0.5, 0.2428]], "relaxed_in": "r²SCAN", "starting_structure": "a calculated one, made by putting other elements into a structure from the Materials Project or the Crystallography Open Database and relaxing it with the learned potential PET-OMat"}, "ground_state": {"method": "r²SCAN", "program": "dft", "energy_above_hull_meV_per_atom": 0, "magnetic_order": "none"}, "notes_on_the_results": {"notes": ["The anisotropic transition temperature is from equations that let the gap vary over the Fermi surface, and follow the density of states away from the Fermi level. At a quarter of that temperature, the middle 90% of the states at the Fermi level have gaps of 0.23 to 0.35 meV, a spread of 46% of their mean.", "With an eighth of the points on the mesh for the Fermi surface, λ comes out within 1%, and the transition within 0.1 K. The full mesh's density of states is within 3% of the converged one. The phonons' own mesh wasn't refined. At q = (0.5, 0, 0.5) in the reciprocal axes of the cell that is given, where a distortion would double the primitive cell, the phonons are merely interpolated, so an instability there could be missed."]}, "run_times": {"this_property": ["r²SCAN single point, 2 runs (5 atoms): 5 s (128 k-points) and 11 s (972 k-points) on 4 vCPUs (Intel Xeon).", "r²SCAN relaxation (5 atoms, 400 k-points, 4 steps): 11 s on 4 vCPUs (Intel Xeon).", "r²SCAN DFPT electron–phonon coupling with its ground state, Boltzmann resistivity and Eliashberg equations (5 atoms, 432 k-points, 16-point q-mesh, 8,192-point fine k- and q-mesh): 37 min on 16 vCPUs (Intel Xeon).", "Together these used 10 vCPU-hours."]}}